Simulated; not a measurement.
{"material": "amorphous Hf₅₉Si₂₆Sc₁₅ oxynitride with 43% N", "family": "amorphous high-κ oxides", "design": {"base": "Hf", "second": "Sc", "second_percent": 15, "third": "Si", "third_percent": 26, "fourth": null, "fourth_percent": 0, "nitrogen": 43}, "nominal_atomic_percent": {"Hf": 22.83, "N": 26.36, "O": 34.94, "Sc": 5.8, "Si": 10.06}, "method": "The learned potential PET-MAD-S 1.6 cooled 6 melts of about 100 atoms (starting temperature 4300 to 4500 K) at 95 to 98 K/ps, with its pressure corrected to DFT's, to 45% of their starting temperature, and then to 300 K in a few ps. r²SCAN+rVV10 then relaxed each glass's atoms and volume at 0 K. Springs kept the hot anions from pairing. So fast a quench leaves more disorder than a real glass has, and the composition may really crystallise or unmix. VASP then calculated the cells in r²SCAN+rVV10 at one k-point, without spin. A cell counts as relaxed if no force is over 0.15 eV/Å. A learned potential proposes how the ions follow a strain or a field, and directions in which it slides are pinned. That can leave one cell's modulus a fifth too high. The moduli are Voigt's averages, an upper bound. Neighbours are counted within 1.32 times the cation's usual distance to its three nearest anions, and their means are over the cations. The mean bond length averages each kind of bond's median. The formation energy is from the elements' crystals and molecules, whose runs had their own cutoff and k-meshes, with no correction. The electrons' responses are plain r²SCAN's. The spectrum is of independent electrons on a finer mesh, with the empty bands raised by HSE06's shift. Tauc's line is fitted where α is 30,000 to 200,000 per cm, and no gap is given where it ends well below the cells' lowest transitions. The index is at 633 nm, from ε∞ in a finite field, with that spectrum's dispersion.", "check_against_measurements": {"summary": "Against measurements on dense films and bulk glasses of oxides and oxynitrides, this method's mean error, and its root-mean-square error in a change, were: density 1% low and 5% (45 cases); Young's modulus 18% low and 21% (29 cases); index 1% high and 3% (34 cases); dielectric constant κ 3% low and 37% (76 cases); Tauc gap 13% low and 23% (31 cases, and 1 with no value). Over amorphous materials of all sorts, they were 1% high and 2% for 50 bond lengths, and 1% high and 13% for 53 coordination numbers. No formation energy or thermal conductivity was compared.", "properties": {"density": {"bar": "met", "least_change_taken_as_resolved": "12%"}, "Young's modulus": {"bar": "missed, with an error in a change of 21% (23% among films), against a bar of 11% and 64% for predicting no change", "least_change_taken_as_resolved": "26%"}, "refractive index": {"bar": "missed, with an error in a change of 4.1% among films, against a bar of 3.5% and 19% for predicting no change", "least_change_taken_as_resolved": "7%"}, "dielectric constant κ": {"bar": "missed, with an error in a change of 37% (45% among films), against a bar of 15% and 90% for predicting no change", "least_change_taken_as_resolved": "57%"}, "Tauc gap": {"bar": "missed, with an error in a change of 23%, against a bar of 9% and 39% for predicting no change", "least_change_taken_as_resolved": "26%"}, "mean bond length": {"bar": "missed, with an error in a change of 2.7% among films, against a bar of 2% and 22% for predicting no change", "least_change_taken_as_resolved": "4%"}, "mean coordination number": {"bar": "missed, with an error in a change of 13% (15% among films), against a bar of 10% and 69% for predicting no change", "least_change_taken_as_resolved": "17%"}}}, "density_g_per_cm3": {"mean": 7.378, "standard_error": 0.077, "cells": 6}, "youngs_modulus_gpa": {"mean": 150.812, "standard_error": 6.806, "cells": 6}, "refractive_index": {"mean": 2.234, "standard_error": 0.014, "cells": 4}, "static_dielectric_constant": {"mean": 18.016, "standard_error": 0.791, "cells": 4}, "tauc_gap_ev": {"mean": 3.864, "standard_error": 0.055, "cells": 4}, "mean_coordination": {"mean": 5.394, "standard_error": 0.022, "cells": 6}, "mean_bond_length_angstrom": {"mean": 2.049, "standard_error": 0.003, "cells": 6}, "formation_energy_ev_per_atom": {"mean": -2.653, "standard_error": 0.014, "cells": 6}, "reuss_lower_bound_on_youngs_modulus_gpa": 133.307, "neighbours": {"Hf": {"N": {"number": 2.662, "median_distance_angstrom": 2.14}, "O": {"number": 3.199, "median_distance_angstrom": 2.111}}, "N": {"Hf": {"number": 2.306, "median_distance_angstrom": 2.14}, "Sc": {"number": 0.497, "median_distance_angstrom": 2.209}, "Si": {"number": 0.936, "median_distance_angstrom": 1.723}}, "O": {"Hf": {"number": 2.081, "median_distance_angstrom": 2.111}, "Sc": {"number": 0.617, "median_distance_angstrom": 2.144}, "Si": {"number": 0.455, "median_distance_angstrom": 1.659}}, "Sc": {"N": {"number": 2.229, "median_distance_angstrom": 2.209}, "O": {"number": 3.686, "median_distance_angstrom": 2.144}}, "Si": {"N": {"number": 2.45, "median_distance_angstrom": 1.723}, "O": {"number": 1.583, "median_distance_angstrom": 1.659}}}, "spectrum": {"note": "Near and below the gap it includes the defect states that so fast a quench leaves.", "photon_energy_ev": [2.9, 3.4, 3.9, 4.4, 4.9, 5.4, 5.9, 6.4, 6.9], "epsilon_2": [0.0, 0.0, 0.086, 0.425, 1.324, 2.518, 3.698, 4.542, 5.081]}, "notes_on_the_results": {"remarks": ["HSE06's highest filled and lowest empty levels at Γ, which may be a defect's, lie 3.76, 3.94, 3.77, 3.69 eV apart in the cells. It puts the six levels on each side of the gap 0.90 eV further apart, on average, than r²SCAN does.", "Tauc's line is fitted to the cells' mean r²SCAN spectrum of independent electrons, raised by that much, where α is 30,000 to 200,000 cm⁻¹. α first reaches 10,000 cm⁻¹ at 4.10 eV and 100,000 cm⁻¹ at 4.80 eV.", "The cells' own indices are 2.227, 2.229, 2.273, 2.206, and those cells' mean density is 7.386 g/cm³."]}, "run_times": ["melt and quench on the learned potential PET-MAD-S 1.6 (with VASP's single points, to correct its pressure), 6 runs (98 to 101 atoms): 7,157 to 10,677 s each on 4 vCPUs (AMD EPYC).", "r²SCAN+rVV10 relaxation in VASP, 6 runs (98 to 101 atoms): 538 to 3,297 s each on 16 vCPUs (AMD EPYC, Intel Xeon).", "r²SCAN response to a field in VASP, 4 runs (98 to 101 atoms): 1,548 to 2,586 s each on 16 vCPUs (AMD EPYC).", "r²SCAN+rVV10 force constants in VASP, 4 runs (98 to 101 atoms): 550 to 1,230 s each on 16 vCPUs (AMD EPYC, Intel Xeon).", "r²SCAN+rVV10 elastic constants in VASP, 6 runs (98 to 101 atoms): 899 to 1,800 s each on 16 vCPUs (AMD EPYC, Intel Xeon).", "HSE06 levels in VASP, 4 runs (98 to 101 atoms): 154 to 273 s each on 16 vCPUs (AMD EPYC, Intel Xeon).", "r²SCAN optical spectrum in VASP, 4 runs (98 to 101 atoms): 875 to 1,099 s each on 16 vCPUs (AMD EPYC)."]}